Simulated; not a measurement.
{"series": "Ions by the loss of NMe2 from Ti(NH2)ₙ(NMe2)2, in the gas", "what_changes": "the number of NH2 ligands, n", "about": "These values are gathered from the members' own records, and the series may have further members that aren't given here. A pair of members is compared in the methods that have both. The methods disagree on it if two put it in opposite orders, each by more than any stated margin, and it's otherwise too close to tell if one is within that margin. Signs are counted likewise. A percentage is null where the mean size is within the margin. Agreement between methods doesn't show that they're right.", "quantities": [{"quantity": "the threshold at 0 K of dissociative attachment, with the electron on what is lost, in eV", "methods_and_checks": ["A threshold is the least energy that an electron has to bring for the parts at rest, with no barrier or resonance calculated, and a negative one means that the step gives out energy. Single points in PySCF, in a triple-zeta basis with diffuse functions (quadruple zeta for CCSD(T)), on ωB97X-D3(BJ) structures, with a shared spin–orbit shift and, unless the value is vertical, zero-point energy. A member may never have been made. Each ion has the lowest form that any start reached. Other isomers weren't searched for, and may lie lower. Thresholds of attachment aren't checked against measurements."], "members": [{"member": "e⁻ + Ti(NMe2)2 → Ti(NMe2) + NMe2⁻", "note": "The doublet of Ti(NMe2) lies too close to its quartet to be sure of its spin.", "ωB97M-V": 2.99, "PBE0-D3(BJ)": 3.03, "r²SCAN-D4": 3.08, "B2GP-PLYP-D3(BJ)": 3.16, "CCSD(T)": 3.29}, {"member": "e⁻ + Ti(NH2)(NMe2)2 → Ti(NH2)(NMe2) + NMe2⁻", "note": "Ti(NH2)(NMe2) keeps 1 imaginary mode, of up to 124i cm⁻¹, which pushing the atoms that way didn't remove.", "ωB97M-V": 3.07, "PBE0-D3(BJ)": 3.05, "r²SCAN-D4": 3.04, "B2GP-PLYP-D3(BJ)": 3.19}, {"member": "e⁻ + Ti(NH2)2(NMe2)2 → Ti(NH2)2(NMe2) + NMe2⁻", "ωB97M-V": 2.63, "PBE0-D3(BJ)": 2.7, "r²SCAN-D4": 2.8, "B2GP-PLYP-D3(BJ)": 2.98}], "agreement": {"margin": 0.05, "all methods": {"on_each_member's_sign": {"agree": 3, "disagree": 0}, "on_each_pair's_order": {"agree": 2, "disagree": 0, "too_close_to_tell": 1}}, "PBE0-D3(BJ) against ωB97M-V": {"on_each_member's_sign": {"agree": 3, "disagree": 0}, "on_each_pair's_order": {"agree": 2, "disagree": 0, "too_close_to_tell": 1}, "mean_difference": 0.03, "mean_absolute_difference_as_percent_of_the_mean_size": 1.5, "mean_absolute_difference_in_changes_between_members_as_percent_of_their_mean_size": 20.5}, "r²SCAN-D4 against ωB97M-V": {"on_each_member's_sign": {"agree": 3, "disagree": 0}, "on_each_pair's_order": {"agree": 2, "disagree": 0, "too_close_to_tell": 1}, "mean_difference": 0.0767, "mean_absolute_difference_as_percent_of_the_mean_size": 3.3, "mean_absolute_difference_in_changes_between_members_as_percent_of_their_mean_size": 45.5}, "B2GP-PLYP-D3(BJ) against ωB97M-V": {"on_each_member's_sign": {"agree": 3, "disagree": 0}, "on_each_pair's_order": {"agree": 2, "disagree": 0, "too_close_to_tell": 1}, "mean_difference": 0.213, "mean_absolute_difference_as_percent_of_the_mean_size": 7.4, "mean_absolute_difference_in_changes_between_members_as_percent_of_their_mean_size": 52.3}}}, {"quantity": "the threshold at 0 K of dissociative ionisation, in eV", "methods_and_checks": ["A threshold is the least energy that an electron has to bring for the parts at rest, with no barrier or resonance calculated, and a negative one means that the step gives out energy. Single points in PySCF, in a triple-zeta basis with diffuse functions (quadruple zeta for CCSD(T)), on ωB97X-D3(BJ) structures, with a shared spin–orbit shift and, unless the value is vertical, zero-point energy. A member may never have been made. Each ion has the lowest form that any start reached. Other isomers weren't searched for, and may lie lower. The check that follows covers only the members that are marked as within it. On 16 measured thresholds of dissociative ionisation (of halomethanes, three hydrides and three carbonyls), ωB97M-V is off by a mean of 0.25 eV (2.1%), which passes the limit of 3% that was set beforehand, as do its trends."], "members": [{"member": "e⁻ + Ti(NMe2)2 → Ti(NMe2)⁺ + NMe2 + 2 e⁻", "note": "ωB97M-V is 0.45 eV from CCSD(T) for this value, so the main value is unsure. In B2GP-PLYP-D3(BJ), Ti(NMe2)⁺ slid away from the electronic state that it started in.", "ωB97M-V": 9.26, "PBE0-D3(BJ)": 9.32, "r²SCAN-D4": 9.34, "B2GP-PLYP-D3(BJ)": 9.51, "CCSD(T)": 9.72}, {"member": "e⁻ + Ti(NH2)(NMe2)2 → Ti(NH2)(NMe2)⁺ + NMe2 + 2 e⁻", "ωB97M-V": 9.52, "PBE0-D3(BJ)": 9.45, "r²SCAN-D4": 9.49, "B2GP-PLYP-D3(BJ)": 9.62}, {"member": "e⁻ + Ti(NH2)2(NMe2)2 → Ti(NH2)2(NMe2)⁺ + NMe2 + 2 e⁻", "ωB97M-V": 9.26, "PBE0-D3(BJ)": 9.14, "r²SCAN-D4": 9.08, "B2GP-PLYP-D3(BJ)": 9.31}], "agreement": {"margin": 0.05, "all methods": {"on_each_member's_sign": {"agree": 3, "disagree": 0}, "on_each_pair's_order": {"agree": 2, "disagree": 0, "too_close_to_tell": 1}}, "PBE0-D3(BJ) against ωB97M-V": {"on_each_member's_sign": {"agree": 3, "disagree": 0}, "on_each_pair's_order": {"agree": 2, "disagree": 0, "too_close_to_tell": 1}, "mean_difference": -0.0433, "mean_absolute_difference_as_percent_of_the_mean_size": 0.9, "mean_absolute_difference_in_changes_between_members_as_percent_of_their_mean_size": 69.2}, "r²SCAN-D4 against ωB97M-V": {"on_each_member's_sign": {"agree": 3, "disagree": 0}, "on_each_pair's_order": {"agree": 2, "disagree": 0, "too_close_to_tell": 1}, "mean_difference": -0.0433, "mean_absolute_difference_as_percent_of_the_mean_size": 1.0, "mean_absolute_difference_in_changes_between_members_as_percent_of_their_mean_size": 100.0}, "B2GP-PLYP-D3(BJ) against ωB97M-V": {"on_each_member's_sign": {"agree": 3, "disagree": 0}, "on_each_pair's_order": {"agree": 2, "disagree": 0, "too_close_to_tell": 1}, "mean_difference": 0.133, "mean_absolute_difference_as_percent_of_the_mean_size": 1.4, "mean_absolute_difference_in_changes_between_members_as_percent_of_their_mean_size": 76.9}}}, {"quantity": "the threshold at 0 K of dissociative attachment, with the electron on what remains, in eV", "methods_and_checks": ["A threshold is the least energy that an electron has to bring for the parts at rest, with no barrier or resonance calculated, and a negative one means that the step gives out energy. Single points in PySCF, in a triple-zeta basis with diffuse functions (quadruple zeta for CCSD(T)), on ωB97X-D3(BJ) structures, with a shared spin–orbit shift and, unless the value is vertical, zero-point energy. A member may never have been made. Each ion has the lowest form that any start reached. Other isomers weren't searched for, and may lie lower. Thresholds of attachment aren't checked against measurements."], "members": [{"member": "e⁻ + Ti(NMe2)2 → Ti(NMe2)⁻ + NMe2", "ωB97M-V": 2.69, "PBE0-D3(BJ)": 2.86, "r²SCAN-D4": 3.0, "B2GP-PLYP-D3(BJ)": 2.93, "CCSD(T)": 2.94}, {"member": "e⁻ + Ti(NH2)(NMe2)2 → Ti(NH2)(NMe2)⁻ + NMe2", "note": "In the reference determinant of B2GP-PLYP-D3(BJ), Ti(NH2)(NMe2)⁻ is a mixture of spins (⟨S²⟩ is 1.39, against 0.75 for a pure doublet), which makes B2GP-PLYP-D3(BJ) less sure.", "ωB97M-V": 3.14, "PBE0-D3(BJ)": 3.17, "r²SCAN-D4": 3.22, "B2GP-PLYP-D3(BJ)": 3.43}, {"member": "e⁻ + Ti(NH2)2(NMe2)2 → Ti(NH2)2(NMe2)⁻ + NMe2", "note": "The methods disagree on the spin of Ti(NH2)2(NMe2)⁻: the triplet is lower in PBE0-D3(BJ) and B2GP-PLYP-D3(BJ), by up to 0.10 eV. The relaxed Ti(NH2)2(NMe2)⁻ is taken as the singlet in every method. In ωB97M-V, Ti(NH2)2(NMe2)⁻ is a mixture of spins (⟨S²⟩ is 0.36, against 0.00 for a pure singlet), and no energy is corrected for that.", "ωB97M-V": 3.17, "PBE0-D3(BJ)": 3.27, "r²SCAN-D4": 3.31, "B2GP-PLYP-D3(BJ)": 3.64}], "agreement": {"margin": 0.05, "all methods": {"on_each_member's_sign": {"agree": 3, "disagree": 0}, "on_each_pair's_order": {"agree": 2, "disagree": 0, "too_close_to_tell": 1}}, "PBE0-D3(BJ) against ωB97M-V": {"on_each_member's_sign": {"agree": 3, "disagree": 0}, "on_each_pair's_order": {"agree": 2, "disagree": 0, "too_close_to_tell": 1}, "mean_difference": 0.1, "mean_absolute_difference_as_percent_of_the_mean_size": 3.3, "mean_absolute_difference_in_changes_between_members_as_percent_of_their_mean_size": 29.2}, "r²SCAN-D4 against ωB97M-V": {"on_each_member's_sign": {"agree": 3, "disagree": 0}, "on_each_pair's_order": {"agree": 2, "disagree": 0, "too_close_to_tell": 1}, "mean_difference": 0.177, "mean_absolute_difference_as_percent_of_the_mean_size": 5.9, "mean_absolute_difference_in_changes_between_members_as_percent_of_their_mean_size": 47.9}, "B2GP-PLYP-D3(BJ) against ωB97M-V": {"on_each_member's_sign": {"agree": 3, "disagree": 0}, "on_each_pair's_order": {"agree": 2, "disagree": 0, "too_close_to_tell": 1}, "mean_difference": 0.333, "mean_absolute_difference_as_percent_of_the_mean_size": 11.1, "mean_absolute_difference_in_changes_between_members_as_percent_of_their_mean_size": 47.9}}}]}